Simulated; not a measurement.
{"formula": "Li2CaPbF8", "space_group": "I-4", "property": "spin–orbit splittings at the band edges", "method": {"name": "r²SCAN with spin–orbit coupling", "program": "dft", "known_error": "In our tests on 11 semiconductors with no atom heavier than tellurium, r²SCAN's split-off energies were typically 5% under the measured ones (in Carrier and Wei, arXiv:cond-mat/0403409), while its gaps are usually too narrow, and its spin splittings have had only one test against measurement (Sakano et al., arXiv:1205.3005)."}, "notes": ["The bands, and so the gap, were made self-consistent with spin–orbit coupling, with no atom moved.", "Coordinates of k are in the reciprocal axes of the conventional cell.", "The remaining notes are on the crystal's structure and ground state.", "The gap of a halide in r²SCAN is typically 25 to 35% too narrow, by our tests."], "structure": {"cell": {"a": 5.14, "c": 10.65}, "sites": [["Li", "2a", 0, 0, 0], ["Li", "2c", 0, 0.5, 0.25], ["Ca", "2b", 0, 0, 0.5], ["Pb", "2d", 0, 0.5, 0.75], ["F", "8g", 0.1529, 0.2817, 0.9124], ["F", "8g", 0.1785, 0.7807, 0.3246]], "relaxed_in": "r²SCAN", "starting_structure": "a calculated one from the Alexandria database"}, "values": {"r²SCAN_gap_without_the_coupling_eV": 3.75, "r²SCAN_gap_with_the_coupling_eV": 3.77, "valence_top_at": "near k = (0.14, 0.06, 1)", "conduction_bottom_at": "Γ", "valence_spin_splitting_meV": 3, "valence_spin_splitting_coefficient_α_eV_Å": "under 0.05", "conduction_spin_splitting_meV": 0, "conduction_spin_splitting_coefficient_α_eV_Å": "under 0.05"}, "ground_state": {"method": "r²SCAN", "program": "dft", "energy_above_hull_meV_per_atom": 5, "magnetic_order": "none"}, "notes_on_the_results": {"notes": ["Without the coupling, neither edge is a threefold level that lies clear of the other bands, so no split-off energy is given.", "Spins at the valence edge: the band's two branches lie 2.6 meV apart. The edge lies 0.183 Å⁻¹ from the zone-boundary point k = (0, 0, 1), where time reversal makes them meet, and under 1 meV higher than the band there. Near that point they have no splitting that is linear in k, or one with a coefficient under 0.05 eV Å. The fit gives about 0.006, which is too small to be resolved here.", "Spins at the conduction edge: the band's two branches lie within 1 meV of each other. Near Γ they have no splitting that is linear in k, or one with a coefficient under 0.05 eV Å."]}, "run_times": {"this_property": ["r²SCAN+SOC single point with band energies (12 atoms, 75 k-points, with a search for the band edges over many further k-points): 24 s on 16 vCPUs (Intel Xeon)."]}}